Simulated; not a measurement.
{"series": "Co(EtCp)2* → Co(cyclo[C(CHCH3)CHCHCHCH])(EtCp)* + H* (EtCp is ethylcyclopentadienyl, C7H9) on CoSi₂(111)", "what_changes": "the layer that covers the face", "about": "These values are gathered from the members' own records, and the series may have further members that aren't given here. A pair of members is compared in the methods that have both. The methods disagree on it if two put it in opposite orders, each by more than any stated margin, and it's otherwise too close to tell if one is within that margin. Signs are counted likewise. A percentage is null where the mean size is within the margin. Agreement between methods doesn't show that they're right.", "quantities": [{"quantity": "the top above the free molecule, in eV", "methods_and_checks": ["Plane-wave PAW DFT. rev-vdW-DF2 made the structures and vibrations, from starts that learned potentials proposed, and r²SCAN+rVV10, optB88-vdW and RPBE are single points on those structures. optB88-vdW is close kin to rev-vdW-DF2, so their agreement shows little. RPBE has no dispersion, so it binds large fragments too weakly, to the slab and to each other. A star marks what is adsorbed. Energies are electronic, with no zero-point energy unless they say so. PET-MAD ran with D3 dispersion. A covered cell keeps its whole layer, and no barrier to getting through that is counted. Against 15 barriers of small molecules on Ru, Rh, Ir and NiAl, derived from measurements (three are those of functionals that match molecular beams, one of them RPBE), the mean absolute error was 0.41 eV (46% of the mean size) in rev-vdW-DF2, 0.50 (55%) in r²SCAN+rVV10, 0.35 (39%) in optB88-vdW and 0.16 (18%) in RPBE. On average rev-vdW-DF2 put the 7 from the gas 0.56 eV (77%) too low, the 5 splittings on the surface 0.29 eV (31%) too low and the 3 recombinations 0.28 eV (22%) too high. In rev-vdW-DF2, 29 differences between them of over 0.2 eV (0.87 on average) were 58% off, and 86% had the right sign. So rev-vdW-DF2 missed our pass mark (0.2 eV and 25%, with differences under 50% off and 85% right in sign). RPBE met it. Trends between faces are barely tested. No measured case had a halogen, a precursor or a large ligand, or was on Mo or a silicide. That check is of clean faces. Among spectators only two values were checked, water's binding among O on Ru and CO's barrier to burning among O on Rh (with 0.44 of a layer, against the measured 0.5), and the mean absolute error was 0.18 eV (20% of the mean size) in rev-vdW-DF2, 0.33 (37%) in r²SCAN+rVV10, 0.18 (21%) in optB88-vdW and 0.27 (30%) in RPBE. These are too few for a pass."], "members": [{"member": "none", "rev-vdW-DF2": -0.55, "r²SCAN+rVV10": -0.62, "optB88-vdW": -0.57, "RPBE": 1.03}, {"member": "(EtCp)*, 3 in the cell, or 2.0 a nm² (EtCp is ethylcyclopentadienyl, C7H9)", "note": "Its own record lists doubts. ", "rev-vdW-DF2": 0.58, "r²SCAN+rVV10": 0.6, "optB88-vdW": 0.46, "RPBE": 2.88}, {"member": "N(CH3)2*, 4 in the cell, or 2.7 a nm²", "note": "Its own record lists doubts.", "rev-vdW-DF2": -0.21, "r²SCAN+rVV10": -0.19, "optB88-vdW": -0.36, "RPBE": 1.78}, {"member": "CH3*, 6 in the cell, or 4.0 a nm²", "note": "Its own record lists doubts.", "rev-vdW-DF2": -0.13, "r²SCAN+rVV10": 0.13, "optB88-vdW": -0.34, "RPBE": 1.52}, {"member": "I*, 7 in the cell, or 4.7 a nm²", "note": "Its own record lists doubts.", "rev-vdW-DF2": -0.44, "r²SCAN+rVV10": -0.25, "optB88-vdW": -0.65, "RPBE": 1.42}, {"member": "Cl*, 8 in the cell, or 5.4 a nm²", "note": "Its own record lists doubts.", "rev-vdW-DF2": -1.38, "r²SCAN+rVV10": -0.88, "optB88-vdW": -1.83, "RPBE": -0.08}, {"member": "Co*, 9 in the cell, or 6.1 a nm²", "note": "Its own record lists doubts.", "rev-vdW-DF2": -1.69, "r²SCAN+rVV10": -1.46, "optB88-vdW": -1.6, "RPBE": 0.38}, {"member": "H*, 12 in the cell, or 8.1 a nm²", "note": "Its own record lists doubts. ", "rev-vdW-DF2": -0.21, "r²SCAN+rVV10": -0.14, "optB88-vdW": -0.38, "RPBE": 1.34}, {"member": "Si*, 24 in the cell, or 16.1 a nm²", "note": "Its own record lists doubts.", "rev-vdW-DF2": -0.47, "r²SCAN+rVV10": -0.57, "optB88-vdW": -0.61, "RPBE": 0.91}], "agreement": {"margin": 0.05, "all methods but RPBE": {"on_each_member's_sign": {"agree": 8, "disagree": 1}, "on_each_pair's_order": {"agree": 29, "disagree": 2, "too_close_to_tell": 5}}, "all methods": {"on_each_member's_sign": {"agree": 2, "disagree": 7}, "on_each_pair's_order": {"agree": 28, "disagree": 5, "too_close_to_tell": 3}}, "r²SCAN+rVV10 against rev-vdW-DF2": {"on_each_member's_sign": {"agree": 8, "disagree": 1}, "on_each_pair's_order": {"agree": 33, "disagree": 0, "too_close_to_tell": 3}, "mean_difference": 0.124, "mean_absolute_difference_as_percent_of_the_mean_size": 25.8, "mean_absolute_difference_in_changes_between_members_as_percent_of_their_mean_size": 28.9}, "optB88-vdW against rev-vdW-DF2": {"on_each_member's_sign": {"agree": 9, "disagree": 0}, "on_each_pair's_order": {"agree": 29, "disagree": 2, "too_close_to_tell": 5}, "mean_difference": -0.153, "mean_absolute_difference_as_percent_of_the_mean_size": 27.6, "mean_absolute_difference_in_changes_between_members_as_percent_of_their_mean_size": 21.4}, "RPBE against rev-vdW-DF2": {"on_each_member's_sign": {"agree": 2, "disagree": 7}, "on_each_pair's_order": {"agree": 30, "disagree": 4, "too_close_to_tell": 2}, "mean_difference": 1.74, "mean_absolute_difference_as_percent_of_the_mean_size": 277.0, "mean_absolute_difference_in_changes_between_members_as_percent_of_their_mean_size": 52.5}}}]}